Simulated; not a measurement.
{"formula": "Na3Sb", "space_group": "P6_3/mmc", "property": "an insulator's optical gap, which is its quasiparticle gap less the exciton's binding", "method": {"name": "G₀W₀ with the Wannier–Mott model, starting from the crystal as relaxed in r²SCAN+rVV10", "program": "dft", "as_run": ["Optical gap by G₀W₀, with the Wannier–Mott model in place of the Bethe–Salpeter equation, in the DFT code, from r²SCAN's states on its structure from r²SCAN+rVV10. Spin–orbit coupling, phonons and the ions' screening are left out."], "by_quantity": ["optical gap: G₀W₀ and the Wannier–Mott model, for the lowest exciton, which may be dark or indirect; with the binding by the Wannier–Mott model"], "in_general": "The lowest singlet exciton's binding energy is taken off G₀W₀'s gap from r²SCAN, which copper can make 1 eV too low. Spin–orbit coupling, phonons and the ions' screening are left out. The result missed 45 measured optical gaps above 3 eV by 0.4 eV on average, against HSE06's 0.8. It was 0.3 eV too high in d⁰ and f⁰ oxides under 5 eV, probably partly because our basis is incomplete, and averaged 0.3 too low above 5 eV. The DFT code calculates the quasiparticle levels and solves the equation. Our own scripts extrapolate both in k-points and basis, subtract the binding from the gap, and use the Wannier–Mott formula for an exciton that is too wide.", "caveats": ["No parameter was fitted to measurement, but r²SCAN is G₀W₀'s usual start here because it came nearest to measured gaps in tests, which may have included this crystal."]}, "notes": ["Optical gap by G₀W₀, with the Wannier–Mott model in place of the Bethe–Salpeter equation, in the DFT code, from r²SCAN's states on its structure from r²SCAN+rVV10. Spin–orbit coupling, phonons and the ions' screening are left out."], "structure": {"cell": {"a": 5.305, "c": 9.436}, "sites": [["Na", "2b", 0, 0, 0.25], ["Na", "4f", "1/3", "2/3", 0.5832], ["Sb", "2c", "1/3", "2/3", 0.25]], "relaxed_in": "r²SCAN+rVV10", "starting_structure": "a measured one from the Crystallography Open Database"}, "values": {"optical_gap_by_G₀W₀_and_the_Wannier–Mott_model_in_eV": "1.47 (with the binding by the Wannier–Mott model)", "energy_of_the_lowest_direct_exciton_by_G₀W₀_and_the_Wannier–Mott_model_in_eV": 1.47, "excess_of_the_least_direct_gap_over_the_band_gap_by_G₀W₀_before_the_exciton_in_eV": 0, "binding_energy_of_the_exciton_that_the_optical_gap_counts_in_eV": "0.02 (by the Wannier–Mott model)", "band_gap_by_G₀W₀_before_the_exciton_in_eV": 1.49, "is_found_to_have_a_dark_or_weak_lowest_exciton_with_no_bright_line_within_0.4_eV_(counted_as_no_if_its_brightness_isn't_calculated)": false}, "notes_on_the_results": {"notes": ["Band gap by G₀W₀: 1.49 eV, direct, at Γ.", "The bands' curvature at r²SCAN's least direct gap suggests an exciton with a radius of 41 Å, too wide for the equation's k-meshes, so the equation wasn't tried. The Wannier–Mott model stands in, with r²SCAN's masses and an electronic permittivity of 7.08 by perturbation theory. It gives a binding energy of 0.02 eV. The exciton's brightness isn't calculated.", "Optical gap: 1.47 eV, with a numerical error of about 0.06 eV.", "Spin–orbit coupling narrows r²SCAN's gap by 0.17 eV, which isn't included."], "on_the_method": {"caveats": ["The bands' curvature at r²SCAN's least direct gap suggests an exciton with a radius of 41 Å, too wide for the equation's k-meshes, so the equation wasn't tried. The Wannier–Mott model stands in, with r²SCAN's masses and an electronic permittivity of 7.08 by perturbation theory. It gives a binding energy of 0.02 eV."], "uncertainty_of_the_calculation": {"optical gap": "0.06 eV"}}}, "run_times": {"this_calculation": ["G₀W₀@r²SCAN quasiparticle energies with their ground state, 4 runs (8 atoms): from 7 s (4 k-points, 564 bands, 100 eV screening cutoff) to 25 s (48 k-points, 564 bands, 100 eV screening cutoff) on 4 vCPUs (Intel Xeon), summing to 63 s.", "G₀W₀@r²SCAN quasiparticle energies with their ground state, 2 runs (8 atoms): 20 s (75 k-points, 564 bands, 100 eV screening cutoff) and 28 s (4 k-points, 2,237 bands, 260 eV screening cutoff) on 16 vCPUs.", "r²SCAN+rVV10 single point with band energies (8 atoms, 144 k-points, bands at 10 k-points): 8 s on 4 vCPUs (Intel Xeon).", "r²SCAN single point, 2 runs (8 atoms): 5 s (75 k-points) and 6 s (196 k-points) on 4 vCPUs (Intel Xeon).", "r²SCAN single point with band energies, 3 runs (8 atoms): from 4 s (75 k-points, bands at 3 k-points) to 11 s (196 k-points, bands at 53 k-points) on 4 vCPUs (Intel Xeon), summing to 22 s.", "r²SCAN DFPT permittivity and Born charges with their ground state (8 atoms, 320 k-points, 1,568-point k-mesh for the field's response in a reduced basis, 3,240-point k-mesh for the sum of the electric susceptibility): 1.9 min on 16 vCPUs (AMD EPYC).", "r²SCAN+SOC single point with band energies (8 atoms, 75 k-points, with a search for the band edges over many further k-points): 6 s on 16 vCPUs (AMD EPYC).", "Together these used 51 vCPU-minutes."]}}